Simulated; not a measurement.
{"formula": "Ca12Ag6In", "space_group": "Im-3", "property": "electric field gradients and quadrupole couplings", "method": {"name": "r²SCAN", "program": "dft", "known_error": "In our tests on 74 crystals, 83 quadrupole couplings of various elements lay typically 10% from the measured ones, and within 25% four times in five, though small ones can be far off."}, "notes": ["The gradients are for atoms at rest. Vzz is the tensor's principal value of largest size. A coupling is the size of eQVzz/h, for the isotope's tabulated quadrupole moment Q (Stone, IAEA, INDC(NDS)-0833, 2021).", "Spin–orbit coupling is left out, which can move the gradients at and beside In. In our tests it moved some heavy elements' by next to nothing, and Bi's in Bi₂Se₃ by over half."], "caution": "Some of these results are doubtful; see the notes after them.", "structure": {"cell": {"a": 10.527}, "sites": [["Ca", "24g", 0, 0.1814, 0.2917], ["Ag", "12e", 0.1299, 0, 0.5], ["In", "2a", 0, 0, 0]], "relaxed_in": "r²SCAN", "starting_structure": "a calculated one from the Alexandria database"}, "values": {"sites": {"Ca": {"Vzz_1e21_V_per_m2": 1.24, "asymmetry": 0.63, "Vzz_axis": "along ⟨100⟩", "isotope": "43Ca", "quadrupole_coupling_size_MHz": 1.23, "highest_NQR_line_MHz": 0.251}, "Ag": {"Vzz_1e21_V_per_m2": 7.31, "asymmetry": 0.36}, "In": {"Vzz_1e21_V_per_m2": 0.0}}}, "ground_state": {"method": "r²SCAN", "program": "dft", "energy_above_hull_meV_per_atom": 50, "magnetic_order": "none"}, "notes_on_the_results": {"notes": ["At Ag, a coarser mesh of k-points may change the gradient by up to a quarter, or by 0.04 × 10²¹ V/m² where it is small."]}, "run_times": {"this_property": ["r²SCAN single point with electric field gradients, 2 runs (19 atoms): 12 s (6×6×6 k-mesh) and 17 s (7×7×7 k-mesh) on 16 vCPUs (Intel Xeon)."]}}